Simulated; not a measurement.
{"formula": "Pt3Au2In8", "space_group": "Cmmm", "property": "optical response and colour of a metal", "method": {"name": "r²SCAN", "program": "dft", "known_error": "In our tests on 21 metals, its reflectance near 633 nm missed the measured one by 4 percentage points in the median, but by 19 to 28 in copper, TiN and AuAl₂, and in an earlier test by 38 in VN."}, "notes": ["The spectrum is that of independent particles, without local fields or spin–orbit coupling. The free electrons' damping isn't calculated, but taken as 0.1 eV. The transitions between bands are smeared by 0.1 eV, and their lifetimes, which would smooth peaks and dips, are left out.", "A reflectance is a flat surface's at normal incidence, and the colour is that of its mirror reflection in daylight. They and ε are means over polarisations. The film is free-standing and has that mean ε, and the sunlight is AM1.5G. The sphere is far smaller than the wavelength, and a value for a range is a mean over photon energy.", "The lowest plasmon is taken as the first energy at which ε₁ rises through zero with an ε₂ under 2, or under 5 if that zero is sharp. The strongest peak of energy loss can lie far higher. Over 8 eV ε₁ often grazes zero, so the plasmon can be many eV wide, and another zero could have counted. Its energy hasn't been tested against measurement."], "values": {"unscreened_plasma_energy_of_free_electrons_eV": 5.76, "least_unscreened_plasma_energy_over_polarisations_eV": 5.34, "polarisation_of_plasmon_and_onset": "along c", "lowest_plasmon_eV": 11.9, "interband_onset_eV": null, "reflectance_percent": {"450 nm": 62, "550 nm": 64, "633 nm": 65, "650 nm": 65}, "permittivity_at_633_nm": {"ε1": -10, "ε2": 21}, "interband_ε2": {"0.5 eV": 84, "0.75 eV": 58, "1 eV": 42, "1.25 eV": 28, "1.5 eV": 22, "2 eV": 20, "3 eV": 11, "5 eV": 5.2}, "plasmonic_quality_−ε1/ε2_at_633_nm": 0.48, "colour_CIELAB": {"L*": 84, "a*": 1, "b*": 2, "C*": 2}, "sunlight_absorbed_by_an_opaque_piece_percent": 30, "daylight_through_a_10_nm_film_percent": 22, "width_of_hyperbolic_range_eV": 0.0, "absorption_of_a_small_sphere_in_water_um2_per_um3": {"400 to 700 nm": 16, "700 to 1350 nm": 4.1}, "mean_interband_ε2_from_800_to_2500_nm": 43}, "structure": {"cell": {"a": 9.245, "b": 13.057, "c": 4.607}, "sites": [["Pt", "2a", 0, 0, 0], ["Pt", "4h", 0.2536, 0, 0.5], ["Au", "4i", 0, 0.254, 0], ["In", "4j", 0, 0.1264, 0.5], ["In", "4j", 0, 0.3798, 0.5], ["In", "8p", 0.246, 0.3768, 0]], "relaxed_in": "r²SCAN", "starting_structure": "a calculated one from the Alexandria database"}, "ground_state": {"method": "r²SCAN", "program": "dft", "energy_above_hull_meV_per_atom": 84, "magnetic_order": "none"}, "notes_on_the_results": {"notes": ["The free electrons' plasma energy is 5.76 eV (5.3 along a, 5.6 along b and 6.3 along c). The plasmon is given for light polarised along c, where the crystal conducts best. With the transitions between bands, the lowest plasmon lies at 11.90 eV, where that polarisation's ε₁ rises through zero and ε₂, with the free electrons' part, is 1.2.", "For light polarised along c, the ε₂ of the transitions between bands is already over 1 at 0.3 eV, the lowest energy that is looked at, so no onset is given. A clear window, in which it stays under 1 just above the plasmon, is looked for only where the plasmon lies under 5 eV.", "At 633 nm, depending on the polarisation, it reflects 64% along a, 67% along b and 65% along c, a contrast of 3 points.", "The absorption of a small sphere of it in water has no strong, clear peak between 0.5 and 5 eV, but rises to 94 μm² per μm³ by 5 eV. The sphere's plasmon needs ε₁ near −3.5 and a small ε₂."]}, "run_times": {"this_property": ["r²SCAN single point with independent-particle optics (13 atoms, 240 k-points, 120-point k-mesh for the optics, 195 bands, k·p interpolation between the k-points): 3.9 min on 4 vCPUs (Intel Xeon)."]}}